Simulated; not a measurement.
{"formula": "C11H9NO4", "space_group": "P2_1", "property": "effective masses", "method": {"name": "r²SCAN+rVV10 without spin–orbit coupling or phonons, as the bare bands' conductivity masses, averaged over each edge's carriers at 300 K", "program": "The DFT code and BoltzTraP2 26.3.1"}, "notes": ["A carrier's mass is the harmonic mean over directions.", "The distance to the next band is the least at one k-point, among the states within 0.1 eV of the edge.", "A density-of-states mass gives the effective density of states at 300 K, and can lie under the conductivity mass where a band isn't parabolic.", "Coordinates of k are in the reciprocal axes of the conventional cell.", "The remaining notes are on the crystal's structure and ground state.", "In a crystal of molecules, the gap in r²SCAN+rVV10 was typically 35 to 45% narrower than by G₀W₀ in our tests."], "caution": "Some of these results are doubtful; see the notes after them.", "structure": {"cell": {"a": 5.202, "b": 10.578, "c": 8.707, "beta": 102.62}, "sites": [["C", "2a", 0.0318, 0, 0.2972], ["C", "2a", 0.0182, 0.904, 0.7813], ["C", "2a", -0.0051, 0.5953, 0.5776], ["C", "2a", 0.0488, 0.3106, 0.1233], ["C", "2a", 0.1285, 0.7879, 0.0196], ["C", "2a", 0.1139, 0.4455, 0.3788], ["C", "2a", 0.2496, 0.9739, 0.8271], ["C", "2a", 0.2692, 0.0613, 0.6976], ["C", "2a", 0.2554, 0.6669, 0.6148], ["C", "2a", 0.3592, 0.858, 0.0652], ["C", "2a", 0.4222, 0.954, 0.9696], ["H", "2a", -0.0043, 0.5473, 0.8163], ["H", "2a", 0.0874, 0.7145, 0.0979], ["H", "2a", 0.1612, 0.1664, 0.4341], ["H", "2a", 0.1123, 0.4243, 0.7105], ["H", "2a", 0.2292, 0.9603, 0.3248], ["H", "2a", 0.229, 0.2564, 0.1591], ["H", "2a", 0.4288, 0.8028, 0.5341], ["H", "2a", 0.4894, 0.8376, 0.1775], ["H", "2a", 0.4014, 0.5104, -0.006], ["O", "2a", 0.2559, 0.7596, 0.5125], ["O", "2a", 0.3195, 0.4087, 0.4634], ["O", "2a", 0.439, 0.1372, 0.6884], ["O", "2a", 0.434, 0.6439, 0.7259], ["N", "2a", 0.0447, 0.0383, 0.5781]], "relaxed_in": "r²SCAN+rVV10", "starting_structure": "a measured one from the Crystallography Open Database"}, "values": {"electron_mass_mₑ": 14, "electron_masses_by_direction_mₑ": {"at 2° from a": 9.2, "along b": 13, "at 2° from the normal to the ab plane": 27}, "electron_density_of_states_mass_mₑ": 9.8, "effective_density_of_conduction_states_at_300_K_per_cm3": 7.7e+20, "conduction_bottom_at": "zone-boundary point k = (0.5, 0, 0)", "distance_to_the_next_conduction_band_eV": 0.0, "hole_mass_mₑ": 7.5, "hole_masses_by_direction_mₑ": {"at 4° from c": 4.3, "at 4° from the normal to the bc plane": 8.9, "along b": 18}, "hole_density_of_states_mass_mₑ": 10, "effective_density_of_valence_states_at_300_K_per_cm3": 8.3e+20, "valence_top_at": "near k = (0.15, 0.01, 0.11)", "distance_to_the_next_valence_band_eV": 0.0}, "ground_state": {"method": "r²SCAN+rVV10", "program": "dft", "energy_above_hull_meV_per_atom": 194, "magnetic_order": "none"}, "notes_on_the_results": {"notes": ["HSE06 puts the valence top at zone-boundary point k = (0.5, 0, 0), so the holes' masses may differ from these.", "The remaining notes are on the crystal's structure and ground state.", "Its volume ends 9% smaller than in the measured structure from which it began. The calculation leaves out thermal and zero-point expansion."], "on_the_method": {"known_error": "We have no test on crystals of molecules or on bands as narrow as its electrons' and holes', whose masses depend strongly on the functional, and whose real carriers often hop as small polarons."}}, "run_times": {"this_property": ["r²SCAN+rVV10 single point with band energies, 6 runs (50 atoms, 24 k-points): from 7 s (bands at 1 k-point) to 2.7 min (bands at 320 k-points) on 16 vCPUs, summing to 6.4 min.", "BoltzTraP2, band interpolation and Boltzmann transport (50 atoms, 8 bands, 287 irreducible k-points): 4 s on 4 vCPUs (Intel Xeon).", "Together these used 1.7 vCPU-hours."]}}